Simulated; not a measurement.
{"formula": "LiAgCeCl6", "space_group": "P-31c", "property": "spin–orbit splittings at the band edges", "method": {"name": "r²SCAN with spin–orbit coupling", "program": "dft", "known_error": "In our tests on 11 semiconductors with no atom heavier than tellurium, r²SCAN's split-off energies were typically 5% under the measured ones (in Carrier and Wei, arXiv:cond-mat/0403409), while its gaps are usually too narrow, and its spin splittings have had only one test against measurement (Sakano et al., arXiv:1205.3005)."}, "notes": ["The bands, and so the gap, were made self-consistent with spin–orbit coupling, with no atom moved.", "The crystal has an inversion, which with time reversal keeps every level twofold, so no band's spins are split.", "The remaining notes are on the crystal's structure and ground state.", "r²SCAN+rVV10 puts Cu's and Ag's filled d levels too high, so such a compound's gap is typically 1 to 2 eV too narrow, and can close."], "structure": {"cell": {"a": 6.528, "c": 11.896}, "sites": [["Li", "2c", "1/3", "2/3", 0.25], ["Ag", "2b", 0, 0, 0], ["Ce", "2d", "2/3", "1/3", 0.25], ["Cl", "12i", 0.0095, 0.3491, 0.1268]], "relaxed_in": "r²SCAN+rVV10", "starting_structure": "a calculated one from the Alexandria database"}, "values": {"r²SCAN_gap_without_the_coupling_eV": 0.93, "r²SCAN_gap_with_the_coupling_eV": 0.82, "valence_top_at": "M", "conduction_bottom_at": "M", "valence_spin_splitting_meV": 0, "valence_spin_splitting_coefficient_α_eV_Å": 0, "conduction_spin_splitting_meV": 0, "conduction_spin_splitting_coefficient_α_eV_Å": 0}, "ground_state": {"method": "r²SCAN+rVV10", "program": "dft", "energy_above_hull_meV_per_atom": 9, "magnetic_order": "none"}, "notes_on_the_results": {"notes": ["Without the coupling, neither edge is a threefold level that lies clear of the other bands, so no split-off energy is given."]}, "run_times": {"this_property": ["r²SCAN single point, 2 runs (18 atoms): 8 s (32 k-points) and 16 s (144 k-points) on 4 vCPUs (AMD EPYC).", "r²SCAN single point with band energies (18 atoms, 75 k-points, bands at 52 k-points): 15 s on 16 vCPUs (Intel Xeon).", "r²SCAN single point with band energies (18 atoms, 75 k-points, bands at 12 k-points): 11 s on 4 vCPUs (AMD EPYC).", "r²SCAN+SOC single point with band energies (18 atoms, 48 k-points, with a search for the band edges over many further k-points): 16 s on 16 vCPUs (Intel Xeon).", "Together these used 11 vCPU-minutes."]}}